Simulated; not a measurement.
{"formula": "C14H10Br2CuN4", "space_group": "P2_1/c", "property": "Bader charges", "method": {"name": "r²SCAN+rVV10, with Bader's analysis of the density", "program": "our DFT code", "known_error": "In our tests on over 100 crystals, our DFT code's and VASP's mean charges of an element differed by 0.01 e in the median, and by about 0.3 e at most, in perchlorates, where our DFT code's match a calculation with all the electrons."}, "notes": ["Sites are numbered by element in the order of the structure's list, and are given only where an element's atoms differ by 0.05 e or more.", "A Bader charge is not an oxidation state: in a salt it's usually smaller, and in an alloy it also counts how the atoms share the space.", "Our own script averages the atoms' charges, and gives any maximum of the density on a bond between two like atoms of a non-metal or metalloid to those atoms.", "The remaining notes are on the crystal's structure and ground state.", "Without a U, the gap in r²SCAN+rVV10 of a compound with moments on an open d shell can be several times too narrow.", "r²SCAN+rVV10 can choose the wrong magnetic order, or give one to a crystal that really has none."], "values": {"mean_charges_e": {"Cu": 0.97, "C": 0.14, "N": -0.7, "H": 0.1, "Br": -0.57}, "charges_of_unlike_sites_e": {"C1": 0.54, "C2": -0.02, "C3": 0.53, "C4": 0.01, "C5": 0.0, "C6": -0.03, "C7": -0.03, "N1": -0.76, "N2": -0.65, "H1": 0.13, "H2": 0.09, "H3": 0.13, "H4": 0.05, "H5": 0.1}, "mean_basin_volumes_Å3": {"Cu": 11.6, "C": 10.4, "N": 13.3, "H": 5.8, "Br": 33.8}}, "structure": {"cell": {"a": 4.015, "b": 12.493, "c": 13.419, "beta": 94.21}, "sites": [["Cu", "2a", 0, 0, 0], ["C", "4e", 0.0638, 0.2275, 0.7801], ["C", "4e", 0.06, 0.6776, 0.183], ["C", "4e", 0.1433, 0.7227, 0.5381], ["C", "4e", 0.1797, 0.6793, 0.0884], ["C", "4e", 0.3386, 0.5874, 0.0429], ["C", "4e", 0.4005, 0.5869, 0.9414], ["C", "4e", 0.4416, 0.0016, 0.6009], ["N", "4e", 0.024, 0.6353, 0.579], ["N", "4e", 0.075, 0.1349, 0.8291], ["H", "4e", 0.0576, 0.6061, 0.2285], ["H", "4e", 0.1602, 0.2256, 0.7067], ["H", "4e", 0.2201, 0.7109, 0.4634], ["H", "4e", 0.3214, 0.6534, 0.8935], ["H", "4e", 0.406, 0.0037, 0.6803], ["Br", "4e", 0.4049, 0.0806, 0.1209]], "relaxed_in": "r²SCAN+rVV10", "starting_structure": "a measured one from the Crystallography Open Database"}, "ground_state": {"method": "r²SCAN+rVV10", "program": "our DFT code", "energy_above_hull_meV_per_atom": 308, "magnetic_order": "antiferromagnetic"}, "run_times": {"this_property": ["Our DFT code, r²SCAN+rVV10 single point with Bader charges (124 atoms, 32 k-points, spin-polarised): 4.0 min on 16 vCPUs (AMD EPYC)."]}}